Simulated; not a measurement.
{"formula": "Ga3AlO6", "space_group": "R-3", "property": "effective masses", "method": {"name": "r²SCAN without spin–orbit coupling or phonons, as the bare bands' conductivity masses, averaged over each edge's carriers at 300 K", "program": "The DFT code and BoltzTraP2 26.3.1", "known_error": "In our tests against HSE06 with spin–orbit coupling, r²SCAN's mean masses were 8% off for the electrons of 12 semiconductors and 13% off for the holes of nine, which were mostly too light."}, "notes": ["A carrier's mass is the harmonic mean over directions.", "The distance to the next band is the least at one k-point, among the states within 0.1 eV of the edge.", "Coordinates of k are in the reciprocal axes of the conventional cell.", "The remaining notes are on the crystal's structure and ground state.", "The gap in r²SCAN is typically 20 to 30% too narrow, by our tests."], "values": {"electron_mass_mₑ": 0.3, "electron_masses_by_direction_mₑ": {"in the ab plane": 0.3, "along c": 0.31}, "electron_density_of_states_mass_mₑ": 0.3, "effective_density_of_conduction_states_at_300_K_per_cm3": 4.1e+18, "conduction_bottom_at": "Γ", "distance_to_the_next_conduction_band_eV": 2.49, "hole_mass_mₑ": 2.3, "hole_masses_by_direction_mₑ": {"in the ab plane": 2.3, "along c": 2.3}, "hole_density_of_states_mass_mₑ": 7.3, "effective_density_of_valence_states_at_300_K_per_cm3": 5e+20, "valence_top_at": "near k = (0.15, 0.15, 0)", "distance_to_the_next_valence_band_eV": 0.02}, "structure": {"cell": {"a": 4.929, "c": 26.675}, "sites": [["Ga", "6c", 0, 0, 0.0737], ["Ga", "6c", 0, 0, 0.1784], ["Ga", "6c", 0, 0, 0.3213], ["Al", "6c", 0, 0, 0.4258], ["O", "18f", 0.001, 0.2994, 0.3759], ["O", "18f", 0.0109, 0.6955, 0.1246]], "relaxed_in": "r²SCAN", "starting_structure": "an ordered model of a disordered alloy, made by putting other elements into a structure from the Materials Project or the Crystallography Open Database and relaxing it with the learned potential PET-OMat"}, "ground_state": {"method": "r²SCAN", "program": "dft", "energy_above_hull_meV_per_atom": 21, "magnetic_order": "none"}, "run_times": {"this_property": ["r²SCAN single point with band energies, 5 runs (20 atoms, 50 k-points): from 6 s (bands at 58 k-points) to 28 s (bands at 320 k-points) on 16 vCPUs, summing to 86 s.", "r²SCAN single point with band energies (20 atoms, 50 k-points, bands at 1 k-point): 4 s on 4 vCPUs (AMD EPYC).", "BoltzTraP2, band interpolation and Boltzmann transport (20 atoms, 9 bands, 590 irreducible k-points): 13 s on 4 vCPUs (AMD EPYC).", "Together these used 24 vCPU-minutes."]}}